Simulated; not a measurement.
{"formula": "C9H20N4", "space_group": "Cmc2_1", "property": "refractive index and optical absorption", "method": {"name": "r²SCAN+rVV10 by independent particles, moved to HSE06's gap, without excitons, local fields, phonons or spin–orbit coupling", "program": "dft", "known_error": "In our tests on three crystals of molecules or rare-gas atoms the refractive index was 6 to 9% too high, partly because their relaxed cells are denser than the measured ones."}, "notes": ["Local fields, which are strong in a molecule or a molecular ion, would lower the index most along its bonds, and can halve the birefringence.", "The onsets rest on HSE06's gap, which is too narrow in such crystals, and leave out excitons, which lower a real edge and so take back much of that error, or reverse it. In our two tests, that gap lay 0.3 and 0.4 eV above the measured edge of absorption.", "Coordinates of k are in the reciprocal axes of the conventional cell.", "The remaining notes are on the crystal's structure and ground state.", "r²SCAN makes azides too stable beside N₂. So an azide can seem stable though the real one would release energy by giving off N₂.", "In a crystal of molecules, the gap in r²SCAN+rVV10 was typically 35 to 45% narrower than by G₀W₀ in our tests."], "structure": {"cell": {"a": 9.436, "b": 11.067, "c": 9.773}, "sites": [["C", "4a", 0, 0.153, 0], ["C", "8b", 0.1324, 0.198, 0.0737], ["C", "8b", 0.1397, 0.3357, 0.0834], ["C", "8b", 0.1689, 0.3954, 0.9457], ["C", "8b", 0.2528, 0.3752, 0.1856], ["H", "4a", 0, 0.0541, -0.002], ["H", "4a", 0, 0.1824, 0.893], ["H", "4a", 0, 0.3505, 0.2456], ["H", "4a", 0, 0.4738, 0.144], ["H", "8b", 0.1062, 0.3594, 0.8617], ["H", "8b", 0.1338, 0.1612, 0.1778], ["H", "8b", 0.1514, 0.4928, 0.9514], ["H", "8b", 0.1436, 0.1549, 0.6498], ["H", "8b", 0.2289, 0.1669, 0.0232], ["H", "8b", 0.2336, 0.3355, 0.2861], ["H", "8b", 0.2195, 0.1199, 0.4212], ["H", "8b", 0.2458, 0.0264, 0.6951], ["N", "4a", 0, 0.2726, 0.4161], ["N", "4a", 0, 0.3201, 0.5238], ["N", "4a", 0, 0.3655, 0.6326], ["N", "4a", 0, 0.379, 0.1439]], "relaxed_in": "r²SCAN+rVV10", "starting_structure": "a measured one from the Crystallography Open Database"}, "values": {"refractive_index_at_long_wavelengths": 1.65, "electronic_permittivity": 2.71, "refractive_index_at_589_nm": 1.67, "refractive_index_at_589_nm_by_polarisation": {"along a": 1.58, "along b": 1.63, "along c": 1.78}, "birefringence_at_long_wavelengths": 0.179, "birefringence_at_589_nm": 0.199, "abbe_number": 45, "onset_of_direct_absorption_at_1_per_μm_eV": 6.11, "onset_above_band_gap_eV": 0.05, "onset_of_direct_absorption_at_10_per_μm_eV": 6.2, "direct_absorption_at_589_nm_per_μm": 0, "efficiency_of_an_ideal_solar_cell_0.5_μm_thick_by_direct_absorption_percent": 0.0}, "ground_state": {"method": "r²SCAN+rVV10", "program": "dft", "energy_above_hull_meV_per_atom": 129, "magnetic_order": "none"}, "notes_on_the_results": {"notes": ["Every transition is moved up by 0.92 eV, which makes the least direct gap 6.06 eV, as in HSE06. That is also its band gap.", "The transition across r²SCAN+rVV10's least direct gap, at a point near k = (0, 0.22, 0), is weak: its Kane energy 2|p|²/m is 0.03 eV, as a mean over polarisations (0.09 along a, 0.00 along b and 0.00 along c). That is summed over the 2 transitions within about 0.03 eV of the lowest. The first transition at that point whose mean Kane energy is 1 eV or more lies 0.34 eV higher.", "The polarisations' onsets lie close together: their spread, from where one reaches 1 per μm to where all do, is 0.04 eV.", "Up to 13 eV, the mean ε₂, smoothed by 0.1 eV, has peaks of 4.5 at 6.7 eV and 0.77 at 8.7 eV.", "The remaining notes are on the crystal's structure and ground state.", "Its volume ends 5% smaller than in the measured structure from which it began. The calculation leaves out thermal and zero-point expansion."]}, "run_times": {"this_property": ["HSE06 single point with band energies (66 atoms, 16 k-points, bands at 4 k-points): 41 s on 16 vCPUs (AMD EPYC).", "r²SCAN+rVV10 single point with independent-particle optics (66 atoms, 32 k-points, 215 bands, k·p interpolation between the k-points): 38 s on 16 vCPUs (AMD EPYC).", "r²SCAN+rVV10 single point with independent-particle optics (66 atoms, 32 k-points, 1 k-point for the optics, 98 empty bands): 27 s on 16 vCPUs (AMD EPYC).", "Together these used 28 vCPU-minutes."]}}